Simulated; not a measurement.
{"formula": "Y3Mg3Pt2Ag", "space_group": "P-62m", "property": "Bader charges", "method": {"name": "r²SCAN, with Bader's analysis of the density", "program": "our DFT code", "known_error": "In our tests on over 100 crystals, our DFT code's and VASP's mean charges of an element differed by 0.01 e in the median, and by about 0.3 e at most, in perchlorates, where our DFT code's match a calculation with all the electrons."}, "notes": ["A Bader charge is not an oxidation state: in a salt it's usually smaller, and in an alloy it also counts how the atoms share the space.", "Our own script averages the atoms' charges, and gives any maximum of the density on a bond between two like atoms of a non-metal or metalloid to those atoms.", "Electrons between the atoms, as in an electride, count as an atom's unless the density has a maximum there.", "The values leave out spin–orbit coupling."], "structure": {"cell": {"a": 7.507, "c": 4.023}, "sites": [["Y", "3f", 0.4199, 0, 0], ["Mg", "3g", 0.7488, 0, 0.5], ["Pt", "2d", "1/3", "2/3", 0.5], ["Ag", "1a", 0, 0, 0]], "relaxed_in": "r²SCAN", "starting_structure": "a calculated one from the Open Quantum Materials Database"}, "values": {"mean_charges_e": {"Y": 1.63, "Mg": 1.36, "Pt": -2.97, "Ag": -3.01}, "mean_basin_volumes_Å3": {"Y": 16.8, "Mg": 8.0, "Pt": 39.6, "Ag": 42.6}}, "ground_state": {"method": "r²SCAN", "program": "our DFT code", "energy_above_hull_meV_per_atom": 8, "magnetic_order": "none"}, "run_times": {"this_property": ["Our DFT code, r²SCAN single point with Bader charges (9 atoms, 588 k-points): 33 s on 4 vCPUs (AMD EPYC)."]}}